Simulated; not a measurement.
{"formula": "Zn2GaO2N", "space_group": "Cmc2_1", "property": "point defect", "of": {"defect": "S on N's site"}, "method": {"name": "HSE06 supercell at one k-point, with the atoms held where r²SCAN left them after a search in PBEsol, and corrected for its size", "program": "VASP 6.6.1, with our DFT code for the band gap and the permittivities, and pydefect 0.10.1 for the correction", "known_error": "Twenty donors' levels were 0.13 eV from measured ones on average, but the eight deeper than 0.1 eV were 0.3 off and the worst 1.2."}, "notes": ["Charges from +1 to −1 were calculated, in a supercell of 72 atoms whose images lie 9.6 Å apart. There, at one mean-value k-point, away from Γ, VASP relaxed eight defect structures with PBEsol, and then, with r²SCAN, the best at each charge that the defect held. A relaxation stops, often at its first step in the second functional, once it is predicted to gain under 4 meV more in the first or 8 meV in the second, and that gain is counted. One that runs out of steps may have up to 50 meV left. The size correction (after Kumagai and Oba) uses a static permittivity of 9.2 to 10.6 by axis.", "Only the nearest neighbours are listed, so longer bonds may be left out.", "The remaining notes are on the crystal's structure and ground state.", "The gap of an oxide of Zn, Cd, In or tetravalent Sn in r²SCAN is often half the real one."], "caution": "Some of these results are doubtful; see the notes after them.", "structure": {"cell": {"a": 9.607, "b": 5.59, "c": 5.229}, "sites": [["Zn", "8b", 0.1613, 0.1707, 0], ["Ga", "4a", 0, 0.3443, 0.4941], ["O", "8b", 0.1602, 0.1729, 0.6118], ["N", "4a", 0, 0.3433, 0.1331]], "relaxed_in": "r²SCAN", "starting_structure": "a calculated one from the Alexandria database"}, "values": {"host_band_gap_eV": 2.64, "stable_charges": [1, 0], "transition_levels": [{"charges": "+1/0", "above_valence_band_eV": 2.61, "below_conduction_band_eV": 0.03, "kind": "shallow donor"}]}, "ground_state": {"method": "r²SCAN", "program": "our DFT code", "energy_above_hull_meV_per_atom": 18, "magnetic_order": "none"}, "notes_on_the_results": {"notes": ["VASP then ran HSE06 on two of the defect's structures and on the perfect cell, with the atoms held. Those are the states that were stable in r²SCAN or might become so, and the hybrid hasn't tested any other charge. The valence-band top is the perfect cell's highest level, moved by r²SCAN's step from its k-point to the true top, and the gap of 2.6 eV is HSE06's by our DFT code.", "As the Fermi level rises through the gap, the defect's charge goes from +1 to 0. (+1/0) is shallow: no deeper state of its electron was found, and a hydrogen-like model with a calculated band mass of 0.2 free-electron masses binds it by roughly 0.028 eV. No negative state was found to be stable in the gap.", "Counting from the valence-band top, the study from r²SCAN's energies, in the same gap, has (+1/0) shallow, about 0.028 eV from the conduction-band bottom by a hydrogen-like model.", "At a charge of +1, it has 2 Ga at 2.24 Å and 2 Zn at 2.25 Å, where N had 2 Ga at 1.89 Å and 2 Zn at 1.95 Å.", "In HSE06 some of the charge is in a band at a charge of 0, so that state is left out.", "At a charge of −1 the extra electrons spread widely from each of the search's usual starting structures that settled in PBEsol, whose conduction band lies too low. So three distorted starting structures were relaxed again at a k-point where that band lies 1.26 eV higher. None gave a settled structure with those electrons localised in the gap. A DX centre isn't ruled out.", "These further numbers aren't settled. A state at a charge of 0 isn't counted, since some of the charge is in a band. If it is counted, then by HSE06's own states, at +1 and 0, (+1/0) lies 0.61 eV inside the conduction band. The energy of so spread an electron depends on the cell. At its one k-point, the perfect crystal's lowest empty level lies 0.96 eV above the conduction-band bottom, and the electron gains up to 0.16 eV by exchange with itself.", "A shallow level's depth isn't the hybrid's own, since the model takes its mass and permittivity from the study in r²SCAN. HSE06 often makes so wide a gap too narrow, by a few tenths of an eV or, in the widest, by over 2 eV, so levels may lie further from one edge or both than is given, and one just inside the true gap may be missed."]}, "run_times": {"this_property": ["Our DFT code, r²SCAN single point (12 atoms, 72 k-points): 18 s on 4 vCPUs (AMD EPYC 7R43).", "Our DFT code, HSE06 single point (12 atoms, 64 k-points): 21 s on 16 vCPUs (AMD EPYC).", "Our DFT code, r²SCAN single point with band energies (12 atoms, 126 k-points, bands at 4 k-points): 10 s on 4 vCPUs (Intel Xeon Platinum 8375C).", "Our DFT code, r²SCAN DFPT Γ-point phonons, permittivity and Born charges with their ground state (12 atoms, 5×5×5 k-mesh, further k-points of its own for the field's response): 4.1 min on 4 vCPUs (Intel Xeon Platinum 8488C).", "pydefect, finite-size charge corrections, 8 runs: 2 to 3 s each on 4 vCPUs (AMD EPYC), summing to 20 s.", "Its runs, timed or not, include those on the perfect crystal, and the semilocal search for the defect's structures."]}}